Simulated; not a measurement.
{"formula": "CsRb5ZnFeO5", "space_group": "Cm", "property": "refractive index and optical absorption", "method": {"name": "r²SCAN+U by independent particles, moved to HSE06's gap, without excitons, local fields, phonons or spin–orbit coupling", "program": "dft", "known_error": "We have no test on magnets, and in our tests on 54 other crystals with direct gaps over 1.2 eV, it missed the refractive index measured below the gap by 3% on average."}, "notes": ["In a magnet one shift for all transitions is crude, and those within an ion's own shell, which colour many such crystals, are missing.", "The onsets share the error of HSE06's gap. In our tests on 44 magnetic insulators of 3d metals, HSE06 missed the measured gap, mostly an edge of absorption, by 0.7 eV on average, and was usually too wide.", "The remaining notes are on the crystal's structure and ground state.", "In our tests on oxides, the gap in r²SCAN with a U missed measured ones by 0.5 eV on average, and was about as often too wide as too narrow.", "r²SCAN+U can choose the wrong magnetic order, or give one to a crystal that really has none."], "values": {"refractive_index_at_long_wavelengths": 1.8, "electronic_permittivity": 3.23, "refractive_index_at_589_nm": 1.87, "refractive_index_at_589_nm_by_polarisation": {"at 21° from c": 1.85, "along b": 1.87, "at 24° from a": 1.9}, "birefringence_at_long_wavelengths": 0.033, "birefringence_at_589_nm": 0.049, "abbe_number": null, "onset_of_direct_absorption_at_1_per_μm_eV": 2.63, "onset_above_band_gap_eV": 0.21, "onset_of_direct_absorption_at_10_per_μm_eV": 3.75, "direct_absorption_at_589_nm_per_μm": 0, "efficiency_of_an_ideal_solar_cell_0.5_μm_thick_by_direct_absorption_percent": 9.0}, "structure": {"cell": {"a": 7.145, "b": 11.93, "c": 6.926, "beta": 93.06}, "sites": [["Cs", "2a", 0, 0, 0], ["Rb", "2a", 0.3034, 0, 0.6193], ["Rb", "4b", 0.1547, 0.286, 0.7945], ["Rb", "4b", 0.1665, 0.2632, 0.3041], ["Zn", "2a", 0.8514, 0, 0.4988], ["Fe", "2a", 0.4541, 0, 0.1286], ["O", "2a", 0.6093, 0, 0.3615], ["O", "4b", 0.3627, 0.1351, 0.0242], ["O", "4b", 0.4602, 0.3624, 0.5676]], "relaxed_in": "r²SCAN+U (U = 2.5 eV on Fe)", "starting_structure": "a calculated one from the Open Quantum Materials Database"}, "ground_state": {"method": "r²SCAN+U", "program": "dft", "energy_above_hull_meV_per_atom": 0, "magnetic_order": "antiferromagnetic"}, "notes_on_the_results": {"notes": ["Every transition is moved up by 0.59 eV, which makes the least direct gap 2.49 eV, as in HSE06. The band gap in HSE06 is 2.42 eV, and without phonons nothing is absorbed between the two.", "The transition across r²SCAN+U's least direct gap is weak: its Kane energy 2|p|²/m is 0.18 eV, as a mean over polarisations. The first transition at that point whose mean Kane energy is 1 eV or more lies 2.28 eV higher.", "Some polarisation reaches 1 per μm at 2.56 eV, and at 3.12 eV all of them do, a spread of 0.56 eV. The first polarisation lies at 5° from b and the last at 43° from c, 83° apart.", "Up to 9 eV, the mean ε₂, smoothed by 0.1 eV, has peaks of 1.2 at 3.8 eV, 2.9 at 6.0 eV and 2.9 at 6.5 eV.", "The mean index rises by 0.0931 from 656 to 486 nm, for an Abbe number of 9.3, which doesn't count, since the crystal absorbs at or near those wavelengths.", "Sunlight (AM1.5G) offers 7.3 mA/cm² above the band gap of 2.42 eV, of which a film 500 nm thick on a mirror, with no reflection at its front, absorbs 4.6 by direct transitions. With only the radiative loss of a perfect absorber with that gap, a film's efficiency would be 9.0%."]}, "run_times": {"this_property": ["HSE06 single point with band energies (26 atoms, 18 k-points, bands at 6 k-points, spin-polarised): 68 s on 32 vCPUs (Intel Xeon).", "r²SCAN+U single point with independent-particle optics (26 atoms, 80 k-points, 40-point k-mesh for the optics, 232 bands, k·p interpolation between the k-points, spin-polarised): 6.7 min on 16 vCPUs (Intel Xeon).", "r²SCAN+U single point with independent-particle optics (26 atoms, 80 k-points, 1 k-point for the optics, 54 empty bands, spin-polarised): 2.3 min on 16 vCPUs (Intel Xeon).", "Together these used 3.0 vCPU-hours."]}}